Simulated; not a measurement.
{"formula": "Pb4FeSb6S14", "space_group": "P2_1/c", "property": "the electronic and static permittivities, Born charges and optical vibrations at Γ", "method": {"name": "the dielectric response, starting from the crystal as relaxed in PBE0", "program": "our DFT code", "as_run": ["Our DFT code calculated the response to a field by perturbation theory in PBE0, for the relaxed crystal, in its magnetic order."], "in_general": "Perturbation theory gives the electronic permittivity and, except in most magnets, the Born charges. Where it can't take the ground state's functional, another stands in. Harmonic vibrations give the ions' part. Against measurements, r²SCAN's electronic permittivity was typically 5% off (HSE06's 2%), at worst 31% high or 66% low, and the top frequency 3%. Across 120 crystals, r²SCAN's static permittivity was typically 4% off below 20, and 21% above. Our DFT code gives the electrons' response and force constants. A repeat uses VASP. Our own scripts take slopes where runs give only forces or Berry phases, impose symmetry and sum rules, find the modes, and apply Gonze and Lee's formulas."}, "caution": "Some of these results are doubtful; see the notes after them.", "structure": {"cell": {"a": 4.093, "b": 19.463, "c": 15.782, "beta": 92.27}, "sites": [["Pb", "4e", 0.0449, 0.1394, 0.1816], ["Pb", "4e", 0.0781, 0.2445, 0.4224], ["Fe", "2a", 0, 0, 0], ["Sb", "4e", 0.349, 0.6614, 0.8756], ["Sb", "4e", 0.3505, 0.5567, 0.1054], ["Sb", "4e", 0.3858, 0.0559, 0.8159], ["S", "4e", 0.0152, 0.601, 0.5866], ["S", "4e", 0.0337, 0.0105, 0.285], ["S", "4e", 0.0638, 0.1076, 0.497], ["S", "4e", 0.1131, 0.2019, 0.715], ["S", "4e", 0.403, 0.7308, 0.4534], ["S", "4e", 0.4323, 0.6628, 0.1865], ["S", "4e", 0.4682, 0.5458, 0.4048]], "relaxed_in": "PBE0", "starting_structure": "a measured one from the Crystallography Open Database"}, "values": {"electronic_permittivity": null, "static_permittivity": null, "refractive_index": null, "birefringence": null, "lowest_optical_vibration_at_Γ_in_cm⁻¹": null, "highest_vibration_at_Γ_without_the_longitudinal_shift_in_cm⁻¹": null, "highest_vibration_at_Γ_with_the_longitudinal_shift_in_cm⁻¹": null}, "notes_on_the_results": {"notes": ["Our DFT code calculated the response to a field by perturbation theory in PBE0, for the relaxed crystal, in its magnetic order.", "This tool's values are printed only as calculated, and are too unsure to count as results. The response to a field didn't converge with the k-points of our usual mesh, and a run on a finer one gave no result.", "Electronic permittivity ε∞, with the ions held: 7.70 along b, and from 8.62 to 9.70 in the plane of a and c, with a mean of 8.67. Well below the gap and above the vibrations, the mean gives a refractive index of 2.945, and the birefringence is 0.341.", "Born charges in e, as means over directions, with their range over an element's sites: Pb +3.86 to +3.96, Fe +2.65, Sb +3.62 to +3.80, S −3.31 to −2.57.", "The run for the vibrations at Γ was stopped at our time limit, so neither they nor the static permittivity are given."], "on_the_method": {"caveats": ["This tool's values are printed only as calculated, and are too unsure to count as results."]}}, "run_times": {"this_calculation": ["Our DFT code, PBE0 DFPT Γ-point phonons with their ground state, unfinished (50 atoms, 4 k-points, spin-polarised): 20 h on 32 vCPUs (AMD EPYC).", "Our DFT code, PBE0 single point (50 atoms, 8 k-points, spin-polarised): 14 min on 16 vCPUs (Intel Xeon).", "Our DFT code, PBE0 DFPT permittivity and Born charges with their ground state (50 atoms, 8 k-points, spin-polarised): 10 h on 32 vCPUs (AMD EPYC).", "Our DFT code, PBE0 DFPT permittivity and Born charges with their ground state, unfinished (50 atoms, 36 k-points, spin-polarised): 20 h on 32 vCPUs (AMD EPYC).", "Together these used 1605 vCPU-hours."]}}